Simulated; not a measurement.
{"material": "amorphous SiO₂/largely crystalline HfO₂ with an oxide layer of 75% Zr and 25% Al", "family": "dipole layers between amorphous silica and largely crystalline hafnia", "design": {"dopant": "Zr", "codopant": "Al", "share": 25}, "added_cations_1e14_per_cm2": {"Al": 1.81, "Zr": 5.44}, "method": "Learned potentials made this structure. NEP89 quenched the two films, and PET-MAD relaxed them, and then, with every mass set to 25 u, melted the middle of the stack at 5000 K, held it at 3200 K for 4.5 ps, cooled it to 1400 K in 9 ps and then to 100 K, and relaxed it. r²SCAN at 500 eV (PAW, Γ point, dipole correction) then relaxed it for up to 12 steps, towards 0.12 eV/Å. Atoms tagged 0 stayed where the potentials put them, and those tagged 2 moved as one body. The undoped stacks' and crystalline oxides' values were calculated beforehand in the DFT code, with the same PAW files. A threshold shift is the vacuum step of a blank, which is the same stack with a layer of HfO₂, less this stack's.", "check_against_measurements": "This method missed its check: for six elements, differences between mean shifts were 0.32 V off, where 0.25 was allowed and predicting no change gives 0.44. That supports a large change's direction, and not its size. The other quantities are unchecked. Measured with Al alone, in other stacks: +40 mV for each 10¹⁴/cm² (Suarez-Segovia et al., IEEE Electron Device Letters), and +0.12 V for 0.56 nm of its oxide (Zheng et al., IEEE Transactions on Electron Devices, 2022). No measured shift was compared for Zr.", "limits": "There is no silicon channel, gate metal or fixed charge, and the layer was put at the interface by hand. The potentials have no explicit long-range electrostatics. PET-MAD's energies favour large dipoles more than r²SCAN's do, so it probably exaggerates differences between layers. The slab's free faces can set its gap. The melt's height is fixed by an assumed volume for each oxide, which the added thickness mostly repeats.", "note": "This is one small glass. Its step scatters from glass to glass by 0.6 to 1.2 V, depending on the layer, so only the mean of many is a prediction. A state's shares are as the DFT code divides it among the atoms, and another division would give other shares.", "zero_of_the_shifts": "The blank only adds HfO₂ to HfO₂, which should shift nothing, yet its vacuum step lies 0.26 ± 0.05 V from that of the stack with no layer, for an unknown cause. So the zero of these shifts is unsure by about that much, and those from the blank were mostly more negative than the measured ones. This layer's mean shift is negative from the blank and positive from the stack with no layer, so the calculation doesn't show which way it moves a threshold.", "threshold_shift_of_all_cells_V": {"mean": -0.049, "standard_error": 0.066, "cells": 128, "mean_from_the_stack_with_no_layer": 0.216}, "r2SCAN": {"vacuum_step_hafnia_less_silica_eV": -1.409, "slab_gap_eV": 4.27, "highest_filled_state_shares": {"Si": 0.0, "O": 0.96, "Hf": 0.03, "Zr": 0.01, "Al": 0.0}, "lowest_empty_state_shares": {"Si": 0.0, "O": 0.46, "Hf": 0.54, "Zr": 0.0, "Al": 0.0}, "threshold_shift_V": -0.131, "largest_force_left_eV_per_angstrom": 0.091, "dopants": {"Al": {"effective_coordination_number": 4.21, "oxygen_bond_angstrom": 1.802, "share_of_its_oxygens_on_Si": 0.0, "share_of_its_oxygens_on_Hf": 0.89}, "Zr": {"effective_coordination_number": 5.28, "oxygen_bond_angstrom": 2.07, "share_of_its_oxygens_on_Si": 0.39, "share_of_its_oxygens_on_Hf": 0.65}}, "Si_O_Si_bridges": 40, "oxygens_on_one_Si": 16, "O_O_bonds": 0}, "structure_from_the_learned_potentials": {"cell_angstrom": [10.5, 10.5, 30.0], "elements": "Si O Si O O O O Si Si Si O Si Si O O O O O Si O O O Si Si O O Si O O Si Si O Si O O O O O Si O O Si O O O O O Si Si O O O O Si Si O O O O O O Si Si O O O O Si O Si O O O Hf Hf O Hf Hf O Hf Hf O O O O O O O O O Hf Hf Hf O O O O O O O Hf Hf Hf Hf O O O O Hf O O O Hf O O Hf O O O O O Hf O O O O O Hf O O O O Hf O Hf Hf Hf Hf O O O O O Hf O O O O O Zr O O O O Zr Zr Al O O O O Zr Zr Al Zr O O", "tags": "11111001000011011001110101010110000100111000010100101100000111001011101122211121121121111122211112121112121211111212221211212212111211111211122111111111111111111111111", "positions_angstrom": [[6.44, 6.924, 9.955], [9.875, 5.026, 15.868], [1.047, 3.433, 10.82], [3.927, 1.216, 13.209], [7.303, 0.33, 10.228], [4.228, 0.771, 6.339], [3.615, 0.023, 8.694], [10.082, 5.886, 10.319], [8.544, 1.323, 6.455], [1.654, 8.799, 6.959], [7.317, 7.693, 6.436], [6.32, 3.353, 6.491], [7.766, 4.42, 10.989], [7.065, 3.177, 10.314], [10.498, 6.438, 8.88], [6.903, 5.85, 11.139], [9.005, 4.711, 10.022], [3.289, 8.769, 6.79], [4.272, 9.977, 7.309], [6.82, 8.321, 10.662], [2.502, 2.621, 15.499], [9.285, 6.974, 14.236], [1.027, 1.058, 6.171], [5.668, 2.914, 9.558], [3.034, 5.487, 8.356], [4.922, 1.842, 10.567], [7.544, 6.204, 7.079], [9.496, 7.026, 11.232], [8.376, 9.32, 8.32], [5.142, 1.432, 12.164], [7.542, 2.898, 13.436], [3.107, 3.1, 7.465], [0.102, 6.146, 7.301], [7.594, 2.522, 5.907], [7.888, 10.376, 6.039], [0.281, 0.151, 12.688], [9.104, 5.886, 6.772], [1.35, 9.315, 8.501], [3.777, 3.678, 15.463], [9.817, 10.498, 10.169], [0.693, 5.019, 11.16], [2.081, 4.222, 8.001], [1.308, 1.248, 7.776], [0.946, 4.78, 6.993], [2.177, 1.953, 5.392], [10.418, 2.341, 11.145], [8.712, 1.345, 8.1], [7.069, 9.762, 11.426], [7.343, 9.203, 7.039], [6.665, 4.953, 6.499], [6.049, 2.596, 12.857], [1.139, 9.95, 5.912], [5.849, 10.428, 12.235], [3.949, 5.643, 9.689], [8.544, 0.18, 9.224], [5.803, 9.532, 7.431], [6.145, 2.661, 7.97], [0.892, 7.412, 6.651], [7.179, 6.339, 8.658], [8.128, 4.185, 12.547], [1.387, 3.513, 9.261], [0.31, 0.743, 11.209], [2.012, 0.276, 8.888], [4.918, 3.121, 5.654], [3.266, 5.878, 11.116], [10.025, 1.533, 5.81], [1.757, 0.663, 10.426], [0.036, 6.143, 14.911], [4.84, 4.289, 9.661], [3.613, 2.255, 6.165], [4.899, 6.948, 9.534], [8.294, 9.343, 12.426], [1.989, 9.671, 22.759], [8.995, 8.0, 23.889], [0.256, 5.563, 22.281], [0.081, 6.286, 20.345], [8.962, 2.616, 21.666], [5.746, 3.138, 17.746], [9.005, 4.574, 22.786], [1.336, 8.775, 16.706], [5.735, 7.877, 20.245], [7.246, 6.755, 24.017], [3.738, 6.753, 20.292], [7.229, 1.16, 21.449], [5.493, 1.608, 23.463], [10.018, 9.475, 15.885], [7.363, 9.056, 20.397], [2.302, 9.658, 19.889], [8.372, 1.562, 13.126], [1.952, 5.6, 18.784], [3.736, 0.272, 23.296], [7.237, 0.272, 23.308], [5.493, 8.008, 23.882], [1.084, 0.232, 17.808], [3.749, 3.694, 21.27], [7.524, 2.19, 17.829], [0.27, 3.734, 20.995], [3.748, 9.194, 24.599], [0.111, 8.966, 20.756], [8.996, 1.604, 23.479], [0.342, 0.209, 19.687], [8.272, 9.002, 16.869], [0.318, 4.479, 19.056], [3.756, 5.567, 22.279], [1.984, 1.901, 19.706], [1.995, 1.608, 23.461], [7.315, 6.329, 20.268], [1.984, 7.101, 22.082], [9.311, 0.141, 14.09], [3.799, 1.164, 21.47], [9.193, 1.662, 19.839], [5.498, 1.8, 19.494], [2.057, 2.626, 21.665], [5.506, 4.58, 22.776], [4.796, 9.558, 15.203], [0.235, 0.27, 23.306], [5.486, 7.1, 22.077], [3.745, 6.753, 24.02], [4.931, 2.543, 15.86], [0.241, 9.19, 24.608], [6.34, 7.624, 13.386], [7.476, 0.667, 19.333], [7.235, 9.193, 24.608], [6.538, 7.991, 16.219], [2.005, 4.578, 22.778], [0.246, 6.749, 24.026], [7.267, 3.659, 21.22], [7.261, 5.564, 22.279], [0.346, 1.217, 21.562], [7.614, 3.355, 14.962], [3.859, 4.672, 16.711], [5.494, 9.673, 22.747], [3.795, 0.779, 15.143], [8.965, 4.802, 18.577], [3.891, 5.886, 18.299], [9.045, 7.945, 20.012], [5.499, 2.675, 21.621], [1.992, 8.003, 23.888], [7.664, 9.826, 14.952], [0.572, 8.064, 18.392], [4.003, 0.415, 17.356], [8.998, 7.097, 22.081], [8.989, 9.667, 22.762], [1.748, 7.671, 19.985], [4.854, 9.437, 19.403], [3.863, 4.447, 14.077], [9.739, 1.701, 15.458], [5.677, 7.038, 18.399], [6.931, 4.683, 17.209], [2.523, 4.967, 12.709], [8.397, 7.369, 18.106], [0.228, 3.076, 17.596], [5.034, 4.44, 19.059], [2.28, 3.23, 11.833], [8.129, 7.25, 12.698], [0.944, 1.6, 16.383], [6.271, 8.774, 14.645], [0.984, 5.46, 13.796], [2.025, 10.456, 15.435], [1.021, 7.16, 15.683], [3.243, 7.893, 17.468], [8.731, 3.58, 16.615], [3.595, 0.618, 19.354], [7.44, 5.885, 18.447], [5.036, 8.967, 17.294], [6.788, 10.09, 17.71], [9.106, 9.871, 18.738]]}, "structure_after_r2SCAN": {"cell_angstrom": [10.5, 10.5, 30.0], "elements": "Si O Si O O O O Si Si Si O Si Si O O O O O Si O O O Si Si O O Si O O Si Si O Si O O O O O Si O O Si O O O O O Si Si O O O O Si Si O O O O O O Si Si O O O O Si O Si O O O Hf Hf O Hf Hf O Hf Hf O O O O O O O O O Hf Hf Hf O O O O O O O Hf Hf Hf Hf O O O O Hf O O O Hf O O Hf O O O O O Hf O O O O O Hf O O O O Hf O Hf Hf Hf Hf O O O O O Hf O O O O O Zr O O O O Zr Zr Al O O O O Zr Zr Al Zr O O", "tags": "11111001000011011001110101010110000100111000010100101100000111001011101122211121121121111122211112121112121211111212221211212212111211111211122111111111111111111111111", "positions_angstrom": [[6.405, 6.98, 9.913], [9.677, 5.173, 15.778], [1.033, 3.498, 10.844], [3.789, 1.299, 13.158], [7.262, 0.384, 10.167], [4.228, 0.771, 6.339], [3.615, 0.023, 8.694], [10.023, 5.949, 10.323], [8.544, 1.323, 6.455], [1.654, 8.799, 6.959], [7.317, 7.693, 6.436], [6.32, 3.353, 6.491], [7.694, 4.489, 10.995], [7.03, 3.219, 10.326], [10.498, 6.438, 8.88], [6.828, 5.924, 11.122], [8.949, 4.768, 10.051], [3.289, 8.769, 6.79], [4.272, 9.977, 7.309], [6.758, 8.386, 10.626], [2.293, 2.828, 15.422], [9.124, 7.163, 14.204], [1.027, 1.058, 6.171], [5.649, 2.957, 9.542], [3.034, 5.487, 8.356], [4.837, 1.914, 10.521], [7.544, 6.204, 7.079], [9.423, 7.094, 11.222], [8.376, 9.32, 8.32], [5.011, 1.515, 12.124], [7.379, 3.002, 13.431], [3.107, 3.1, 7.465], [0.102, 6.146, 7.301], [7.594, 2.522, 5.907], [7.888, 10.376, 6.039], [0.18, 0.247, 12.702], [9.104, 5.886, 6.772], [1.35, 9.315, 8.501], [3.592, 3.838, 15.457], [9.799, 10.513, 10.183], [0.647, 5.084, 11.148], [2.081, 4.222, 8.001], [1.308, 1.248, 7.776], [0.946, 4.78, 6.993], [2.177, 1.953, 5.392], [10.408, 2.388, 11.118], [8.712, 1.345, 8.1], [6.96, 9.854, 11.374], [7.343, 9.203, 7.039], [6.665, 4.953, 6.499], [5.899, 2.689, 12.823], [1.139, 9.95, 5.912], [5.728, 10.516, 12.163], [3.942, 5.688, 9.672], [8.544, 0.18, 9.224], [5.803, 9.532, 7.431], [6.145, 2.661, 7.97], [0.892, 7.412, 6.651], [7.179, 6.339, 8.658], [8.009, 4.272, 12.56], [1.435, 3.536, 9.298], [0.286, 0.79, 11.205], [2.012, 0.276, 8.888], [4.918, 3.121, 5.654], [3.251, 5.932, 11.091], [10.025, 1.533, 5.81], [1.736, 0.668, 10.429], [-0.134, 6.32, 14.876], [4.868, 4.362, 9.637], [3.613, 2.255, 6.165], [4.871, 7.005, 9.477], [8.183, 9.468, 12.386], [1.721, 9.895, 22.711], [8.727, 8.223, 23.842], [-0.012, 5.787, 22.233], [-0.176, 6.504, 20.294], [8.693, 2.839, 21.627], [5.491, 3.409, 17.722], [8.737, 4.797, 22.739], [1.14, 8.986, 16.682], [5.488, 8.115, 20.21], [6.978, 6.978, 23.97], [3.489, 6.985, 20.245], [6.949, 1.38, 21.396], [5.226, 1.831, 23.416], [9.813, 9.664, 15.884], [7.119, 9.277, 20.359], [2.051, 9.876, 19.862], [8.231, 1.682, 13.118], [1.723, 5.795, 18.758], [3.468, 0.496, 23.249], [6.97, 0.495, 23.26], [5.225, 8.232, 23.835], [0.883, 0.452, 17.79], [3.479, 3.927, 21.219], [7.258, 2.415, 17.797], [0.001, 3.954, 20.959], [3.48, 9.418, 24.552], [-0.147, 9.191, 20.732], [8.728, 1.827, 23.432], [0.077, 0.424, 19.644], [8.053, 9.204, 16.842], [0.073, 4.689, 19.017], [3.488, 5.79, 22.232], [1.739, 2.154, 19.655], [1.727, 1.831, 23.414], [7.064, 6.549, 20.223], [1.716, 7.324, 22.035], [9.165, 0.264, 14.068], [3.53, 1.385, 21.42], [8.927, 1.885, 19.804], [5.213, 2.053, 19.437], [1.794, 2.844, 21.62], [5.238, 4.804, 22.729], [4.609, 9.729, 15.152], [-0.033, 0.493, 23.259], [5.218, 7.324, 22.029], [3.478, 6.976, 23.972], [4.732, 2.69, 15.814], [-0.027, 9.413, 24.56], [6.216, 7.778, 13.347], [7.211, 0.903, 19.28], [6.967, 9.416, 24.56], [6.334, 8.18, 16.186], [1.737, 4.801, 22.73], [-0.022, 6.972, 23.978], [7.0, 3.879, 21.189], [6.993, 5.788, 22.231], [0.09, 1.429, 21.511], [7.384, 3.47, 14.953], [3.684, 4.743, 16.786], [5.227, 9.896, 22.7], [3.593, 0.936, 15.107], [8.727, 5.011, 18.528], [3.657, 6.108, 18.29], [8.8, 8.164, 19.982], [5.227, 2.899, 21.569], [1.724, 8.227, 23.84], [7.475, 9.993, 14.903], [0.339, 8.31, 18.367], [3.754, 0.594, 17.295], [8.731, 7.32, 22.034], [8.721, 9.891, 22.714], [1.499, 7.904, 19.954], [4.613, 9.676, 19.369], [3.732, 4.695, 14.124], [9.543, 1.858, 15.432], [5.439, 7.286, 18.359], [6.707, 4.912, 17.144], [2.415, 5.141, 12.708], [8.165, 7.577, 18.077], [-0.018, 3.271, 17.57], [4.888, 4.741, 19.07], [2.218, 3.347, 11.923], [7.994, 7.384, 12.642], [0.74, 1.819, 16.352], [6.089, 8.932, 14.601], [0.853, 5.686, 13.762], [1.804, 10.655, 15.404], [0.797, 7.344, 15.705], [3.023, 8.091, 17.428], [8.507, 3.765, 16.584], [3.325, 0.827, 19.291], [7.197, 6.097, 18.406], [4.826, 9.165, 17.251], [6.553, 10.295, 17.663], [8.863, 10.104, 18.698]]}, "run_times": ["melt and quench of 2 cells with the learned potential PET-MAD, 64 runs (167 atoms): 2,811 to 7,148 s each on 4 vCPUs (AMD EPYC, Intel Xeon).", "r²SCAN relaxation, 128 runs (167 atoms): 130 to 963 s each on 16 vCPUs (AMD EPYC, Intel Xeon).", "HSE06 single point, 4 runs (167 atoms): 444 to 1,041 s each on 16 vCPUs (AMD EPYC, Intel Xeon)."]}